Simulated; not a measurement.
{"formula": "CoPtGe4", "space_group": "R-3m", "property": "Bader charges", "method": {"name": "r²SCAN, with Bader's analysis of the density", "program": "our DFT code", "known_error": "In our tests on over 100 crystals, our DFT code's and VASP's mean charges of an element differed by 0.01 e in the median, and by about 0.3 e at most, in perchlorates, where our DFT code's match a calculation with all the electrons."}, "notes": ["Sites are numbered by element in the order of the structure's list, and are given only where an element's atoms differ by 0.05 e or more.", "A Bader charge is not an oxidation state: in a salt it's usually smaller, and in an alloy it also counts how the atoms share the space.", "Our own script averages the atoms' charges, and gives any maximum of the density on a bond between two like atoms of a non-metal or metalloid to those atoms.", "Electrons between the atoms, as in an electride, count as an atom's unless the density has a maximum there.", "The values leave out spin–orbit coupling.", "The remaining notes are on the crystal's structure and ground state.", "r²SCAN puts the magnetic metals Cr, Fe and Co too low in energy beside many of their compounds, so one that has been made can seem unstable, most of all where that element is among its competing phases."], "values": {"mean_charges_e": {"Co": -0.31, "Pt": -1.03, "Ge": 0.34}, "charges_of_unlike_sites_e": {"Ge1": 0.43, "Ge2": 0.24}, "mean_basin_volumes_Å3": {"Co": 12.6, "Pt": 21.3, "Ge": 16.0}}, "structure": {"cell": {"a": 4.062, "c": 20.569}, "sites": [["Co", "3a", 0, 0, 0], ["Pt", "3b", 0, 0, 0.5], ["Ge", "6c", 0, 0, 0.1163], ["Ge", "6c", 0, 0, 0.37]], "relaxed_in": "r²SCAN", "starting_structure": "a guess, made by putting other elements into a known structure and scaling its cell"}, "ground_state": {"method": "r²SCAN", "program": "our DFT code", "energy_above_hull_meV_per_atom": 57, "magnetic_order": "none"}, "run_times": {"this_property": ["Our DFT code, r²SCAN single point with Bader charges (6 atoms, 864 k-points): 22 s on 4 vCPUs (AMD EPYC)."]}}